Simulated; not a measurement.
{"formula": "Nb6VRh", "space_group": "Pm-3", "property": "Bader charges", "method": {"name": "r²SCAN, with Bader's analysis of the density", "program": "our DFT code", "known_error": "In our tests on over 100 crystals, our DFT code's and VASP's mean charges of an element differed by 0.01 e in the median, and by about 0.3 e at most, in perchlorates, where our DFT code's match a calculation with all the electrons."}, "notes": ["A Bader charge is not an oxidation state: in a salt it's usually smaller, and in an alloy it also counts how the atoms share the space.", "Our own script averages the atoms' charges, and gives any maximum of the density on a bond between two like atoms of a non-metal or metalloid to those atoms.", "Electrons between the atoms, as in an electride, count as an atom's unless the density has a maximum there.", "The remaining notes are on the crystal's structure and ground state.", "r²SCAN can give a metal moments that are too large, or that the real one lacks, and can choose the wrong order."], "structure": {"cell": {"a": 5.161}, "sites": [["Nb", "6f", 0.2499, 0, 0.5], ["V", "1a", 0, 0, 0], ["Rh", "1b", 0.5, 0.5, 0.5]], "relaxed_in": "r²SCAN", "starting_structure": "a calculated one from the Alexandria database"}, "values": {"mean_charges_e": {"Nb": 0.29, "V": 0.05, "Rh": -1.8}, "mean_basin_volumes_Å3": {"Nb": 16.9, "V": 14.4, "Rh": 21.6}}, "ground_state": {"method": "r²SCAN", "program": "our DFT code", "energy_above_hull_meV_per_atom": 35, "magnetic_order": "ferromagnetic"}, "run_times": {"this_property": ["Our DFT code, r²SCAN single point with Bader charges (8 atoms, 1,024 k-points, spin-polarised): 1.9 min on 4 vCPUs (Intel Xeon)."]}}